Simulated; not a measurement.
{"formula": "Zr2VGa2", "space_group": "P4/mbm", "property": "magnetic ground state among collinear orders", "method": {"name": "r²SCAN", "program": "dft", "known_error": "On metals of V to Ni other than oxides and halides in our tests, it told rightly whether a magnet has a net moment or is an antiferromagnet in 82 of 96, made strong magnets' net moments 14% too large on average, and gave moments to 13 of 22 that have no magnetic order. Its competing phases and elements may have used any of our builds. Put on one zero, their energies agreed within 0.13 meV per atom in nine of ten, but about one magnetic run in fifty ended in another state."}, "notes": ["The moments are spins alone, and a site's is that within a sphere whose radius is about 0.4 of its atom's shortest bond.", "Plain r²SCAN's moments in the antiferromagnetic metals that we tested were about right where the measured ones are large, but 1 to 2 μB too high where those are about 2 μB or less. Plain r²SCAN also gives moments, small or large, to many metals that have no magnetic order."], "caution": "Some of these results are doubtful; see the notes after them.", "structure": {"cell": {"a": 6.971, "c": 3.801}, "sites": [["Zr", "4g", 0.1759, 0.6759, 0], ["V", "2b", 0, 0, 0.5], ["Ga", "4h", 0.3737, 0.8737, 0.5]], "relaxed_in": "r²SCAN", "starting_structure": "a calculated one from the Alexandria database"}, "values": {"magnetic_order": "antiferromagnetic", "kind_of_order_is_decided_in_this_method": true, "net_moment_μB_per_formula_unit": 0.0, "site_moments_μB": {"V": [2.28, -2.28], "Ga": [0.04, -0.04]}, "list_of_orders": [{"order": "the ground state's order (spins opposed in all of the V–V pairs at 3.83 Å, none at 4.92 Å and none at 6.95 Å)", "energy_meV_per_magnetic_atom": -131}, {"order": "spins opposed in all of the V–V pairs at 3.83 Å, half at 4.92 Å and half at 6.95 Å", "energy_meV_per_magnetic_atom": -109}, {"order": "spins opposed in all of the V–V pairs at 3.83 Å, all at 4.92 Å and none at 6.95 Å", "energy_meV_per_magnetic_atom": -101}, {"order": "spins opposed in all of the V–V pairs at 3.83 Å, half at 4.92 Å and all at 6.95 Å", "energy_meV_per_magnetic_atom": -100}, {"order": "parallel spins", "energy_meV_per_magnetic_atom": 0}]}, "ground_state": {"method": "r²SCAN", "program": "dft", "energy_above_hull_meV_per_atom": 0}, "notes_on_the_results": {"notes": ["By their coarse meshes of k-points, the list's energies can be several meV off.", "Spins are opposed in all of the V–V pairs at 3.80 Å and in none at 4.93 Å. The spins form alternating (001) layers, 3.8 Å apart.", "This is the lowest state found from nine collinear starts. The list's distances and energies, per V, are from rougher runs with fewer k-points, on the structure relaxed from parallel spins. With the two compared states relaxed and with the full k-points, this state lies 134 meV per V below parallel spins. The list leaves out further states, from −19.8 up."]}}